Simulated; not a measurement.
{"formula": "Sc2PtAg", "space_group": "Fm-3m", "property": "orbital make-up of the electronic states", "method": {"name": "r²SCAN, with Löwdin's projections of the states", "program": "our DFT code", "known_error": "In our tests on 61 crystals, our DFT code and VASP agreed within 0.05 eV on a centre and 1 point on a share nine times in ten, but another choice of orbitals often changes a share by 10 to 60% of itself, and typically moves a centre by 0.1 eV, or by 0.3 for an early metal's d and 0.7 for a metal's p."}, "notes": ["Our DFT code projects the states on free atoms' orbitals, made orthogonal by Löwdin's method, and our own script averages over energy, so counts and shares are approximate.", "A shell's centre is the mean energy of the middle 80% of its filled states, over all its element's atoms, and its marks are the means around their 10% and 90% points. Its count includes its share of the bonds, so a formally empty shell has one too.", "Energies are from the Fermi level, and states are counted down to −12 eV, or −17 for Sc 3d. A shell may have gaps between its marks, so its centre is a mean and needn't be a level. Weight in a distant band can pull a mark far out, and the centre too.", "Densities of states are of both spins, and are converged to about 5%, except beside narrow peaks and in dips. Those at the Fermi level are averaged over about 0.1 eV, so beside a steep edge they take in its tail.", "The rest of the states lies in shells that aren't named, such as most elements' outer s, or in no orbital, as between the atoms. Most metals' empty p shells aren't projected on, so their neighbours' counts and shares take in part of that weight.", "The d shell of Sc is wide enough to take in part of the neighbours' states, so its weight in the filled states and at the Fermi level can be too high.", "These states are calculated without spin–orbit coupling, which would split Pt 5d."], "structure": {"cell": {"a": 6.674}, "sites": [["Sc", "8c", 0.25, 0.25, 0.25], ["Pt", "4a", 0, 0, 0], ["Ag", "4b", 0.5, 0.5, 0.5]], "relaxed_in": "r²SCAN", "starting_structure": "a calculated one from the Alexandria database"}, "values": {"filled_shells": {"Sc 3d": {"electrons_per_atom": 1.8, "centre_eV": -2.38, "lower_mark_eV": -5.4, "upper_mark_eV": -0.3}, "Pt 5d": {"electrons_per_atom": 9.0, "centre_eV": -3.68, "lower_mark_eV": -4.7, "upper_mark_eV": -2.8}, "Ag 4d": {"electrons_per_atom": 9.7, "centre_eV": -5.64, "lower_mark_eV": -6.0, "upper_mark_eV": -4.5}}, "states_at_the_fermi_level_per_eV_per_atom": 0.62, "mean_states_per_eV_per_atom_in_ranges_from_the_fermi_level": {"−1.5 to 0 eV": 0.49, "−0.3 to 0 eV": 0.62, "0 to 0.3 eV": 0.65, "0 to 1.5 eV": 1.13}, "shares_at_the_fermi_level_percent": {"Sc 3d": 57, "Pt 5d": 8, "Ag 4d": 3, "the rest": 32}, "states_at_the_fermi_level_per_eV_per_atom_of_its_element": {"Sc 3d": 0.71, "Pt 5d": 0.2, "Ag 4d": 0.077}}, "ground_state": {"method": "r²SCAN", "program": "our DFT code", "energy_above_hull_meV_per_atom": 16, "magnetic_order": "none"}, "notes_on_the_results": {"notes": ["Within 1.5 eV of the Fermi level the density of states, per eV and atom and averaged over about 0.1 eV, is highest (1.68) at +1.40 eV. Within 1.5 eV of the Fermi level it is lowest (0.17) at the lower end of that range."]}, "run_times": {"this_property": ["Our DFT code, r²SCAN single point with density of states (4 atoms, 9×9×9 k-mesh, 17×17×17 k-mesh for the density of states): 11 s on 4 vCPUs (AMD EPYC)."]}}